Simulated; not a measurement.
{"formula": "HfZrZn", "space_group": "I4mm", "property": "optical response and colour of a metal", "method": {"name": "r²SCAN", "program": "dft", "known_error": "In our tests on 21 metals, its reflectance near 633 nm missed the measured one by 4 percentage points in the median, but by 19 to 28 in copper, TiN and AuAl₂, and in an earlier test by 38 in VN."}, "notes": ["The spectrum is that of independent particles, without local fields or spin–orbit coupling. The free electrons' damping isn't calculated, but taken as 0.1 eV. The transitions between bands are smeared by 0.1 eV, and their lifetimes, which would smooth peaks and dips, are left out.", "A reflectance is a flat surface's at normal incidence, and the colour is that of its mirror reflection in daylight. They and ε are means over polarisations. The film is free-standing and has that mean ε, and the sunlight is AM1.5G. The sphere is far smaller than the wavelength, and a value for a range is a mean over photon energy.", "The lowest plasmon is taken as the first energy at which ε₁ rises through zero with an ε₂ under 2, or under 5 if that zero is sharp. The strongest peak of energy loss can lie far higher. Over 8 eV ε₁ often grazes zero, so the plasmon can be many eV wide, and another zero could have counted. Its energy hasn't been tested against measurement."], "values": {"unscreened_plasma_energy_of_free_electrons_eV": 4.07, "least_unscreened_plasma_energy_over_polarisations_eV": 3.15, "polarisation_of_plasmon_and_onset": "across c", "lowest_plasmon_eV": 15.69, "interband_onset_eV": null, "reflectance_percent": {"450 nm": 53, "550 nm": 53, "633 nm": 56, "650 nm": 55}, "permittivity_at_633_nm": {"ε1": 5.9, "ε2": 27}, "interband_ε2": {"0.5 eV": 25, "0.75 eV": 27, "1 eV": 29, "1.25 eV": 24, "1.5 eV": 21, "2 eV": 26, "3 eV": 17, "5 eV": 9.9}, "colour_CIELAB": {"L*": 79, "a*": 1, "b*": 1, "C*": 1}, "sunlight_absorbed_by_an_opaque_piece_percent": 45, "daylight_through_a_10_nm_film_percent": 19, "width_of_hyperbolic_range_eV": 0.0, "absorption_of_a_small_sphere_in_water_um2_per_um3": {"400 to 700 nm": 12, "700 to 1350 nm": 5.0}, "mean_interband_ε2_from_800_to_2500_nm": 26}, "structure": {"cell": {"a": 3.26, "c": 11.277}, "sites": [["Hf", "2a", 0, 0, 0], ["Zr", "2a", 0, 0, 0.3145], ["Zn", "2a", 0, 0, 0.6536]], "relaxed_in": "r²SCAN", "starting_structure": "a calculated one from the Alexandria database"}, "ground_state": {"method": "r²SCAN", "program": "dft", "energy_above_hull_meV_per_atom": 17, "magnetic_order": "none"}, "notes_on_the_results": {"notes": ["The free electrons' plasma energy is 4.07 eV (4.5 across c and 3.2 along c). The plasmon is given for light polarised across c, where the crystal conducts best. That polarisation's ε₁ first rises through zero at 0.80 eV, but with an ε₂ of 28 that is too damped to count as a plasmon. The lowest zero that is sharp, or has little loss, is the plasmon at 15.69 eV. By axis, the lowest plasmons are: none under 8 eV (a zero at 0.80 eV is too damped) across c and 7.97 eV (a zero at 0.43 eV is too damped) along c.", "Up to 8 eV, the mean ε₂ of the transitions between bands has local peaks of 29 at 1.0 eV and 26 at 2.0 eV. For light polarised across c, the ε₂ of the transitions between bands is already over 1 at 0.3 eV, the lowest energy that is looked at, so no onset is given. A clear window, in which it stays under 1 just above the plasmon, is looked for only where the plasmon lies under 5 eV.", "The absorption of a small sphere of it in water has no strong, clear peak between 0.5 and 5 eV, but rises to 52 μm² per μm³ by 5 eV. The sphere's plasmon needs ε₁ near −3.5 and a small ε₂.", "From 0.43 eV to 0.79 eV, ε₁ is negative for one polarisation and positive for another, and that is the widest of several such stretches. But to count as hyperbolic it has to be larger in size than ε₂ in both, and no such range is 0.05 eV wide. Within that stretch it comes nearest at 0.70 eV, where ε is −6.4 + 28i across c and 8.7 + 39i along c."]}, "run_times": {"this_property": ["r²SCAN single point with independent-particle optics (3 atoms, 1,125 k-points, 54 bands, k·p interpolation between the k-points): 47 s on 4 vCPUs (AMD EPYC)."]}}